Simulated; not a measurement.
{"formula": "Sr4Cu2Fe3O8Se2", "space_group": "I4/mmm", "property": "magnetic moments under pressure", "method": {"name": "r²SCAN, from cells of slightly less and more volume with the shape and atoms relaxed, at 0 K", "program": "dft", "known_error": "In our tests of r²SCAN on three strongly magnetic metals, the net moment's fall with pressure was within 12% of the measured one in two of them, but three times too small in YFe₂, and in 29 crystals whose d ln m/d ln V was 1 or more, another meta-GGA found no magnetic order in half, and typically differed by a factor of two in the rest."}, "notes": ["The remaining notes are on the crystal's structure and ground state.", "r²SCAN binds monovalent Cu in oxides too weakly against divalent Cu and the metal, by about 0.1 eV for each Cu atom in our test against measurement. So it makes Cu₂O unstable against CuO and Cu, though the real one is stable.", "Without a U, r²SCAN can turn an insulating oxide or halide with moments into a metal.", "r²SCAN can give a metal moments that are too large, or that the real one lacks, and can choose the wrong order."], "caution": "The crystal's structure or ground state is in some doubt; see the notes after the results.", "structure": {"cell": {"a": 3.896, "c": 36.241}, "sites": [["Sr", "4e", 0, 0, 0.3426], ["Sr", "4e", 0, 0, 0.4483], ["Cu", "4d", 0, 0.5, 0.25], ["Fe", "2a", 0, 0, 0], ["Fe", "4e", 0, 0, 0.1061], ["O", "4c", 0, 0.5, 0], ["O", "4e", 0, 0, 0.0552], ["O", "8g", 0, 0.5, 0.117], ["Se", "4e", 0, 0, 0.2083]], "relaxed_in": "r²SCAN", "starting_structure": "a calculated one from the Open Quantum Materials Database"}, "values": {"log_moment_slope_with_log_volume": 0.26, "hydrostatic_bulk_modulus_GPa": 83.2}, "ground_state": {"method": "r²SCAN", "program": "dft", "energy_above_hull_meV_per_atom": 3, "magnetic_order": "ferrimagnetic"}, "notes_on_the_results": {"notes": ["With 2% less and more volume (steps of 0.02 in ln V), and the shape and atoms relaxed, in the same magnetic order, the pressure changes by +1.77 and −1.56 GPa, which is a bulk modulus of 83.2 GPa. Each 1% of volume changes a by 0.21% and c by 0.57%.", "The integral of the spin density's size, which is 0.65 μB per atom, changes by −0.53% when squeezed and by +0.53% when stretched, so d ln m/d ln V is 0.26. The net moment changes by +0.026 and −0.031 μB per formula unit.", "The remaining notes are on the crystal's structure and ground state.", "In its magnetic order, a distortion shifts atoms by up to 0.07 Å, which is averaged out in the structure that is given."]}, "run_times": {"this_property": ["r²SCAN relaxation in a fixed cell, 6 runs (38 atoms, 168 k-points, spin-polarised): from 3.0 min (5 steps) to 19 min (7 steps) on 16 vCPUs (AMD EPYC), summing to 38 min."]}}